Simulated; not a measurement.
{"formula": "Cu2CdSiSeS3", "space_group": "Cm", "property": "point defect", "of": {"defect": "Li on Cd's site"}, "method": {"name": "r²SCAN supercell at one k-point, searched from several starting structures in PBEsol, corrected for its size, and set against HSE06's band edges", "program": "VASP 6.6.1, with our DFT code for the band edges and the permittivity, and pydefect 0.10.1 for the correction", "known_error": "Twenty-four acceptors' levels were 0.26 eV from measured ones on average, and mostly too deep; formation energies were 0.5 eV off for Schottky and Frenkel pairs, nearly all in halides, and a like calculation of neutral oxygen vacancies was 0.8 eV off."}, "notes": ["Charges from +1 to −1 were calculated, in a supercell of 48 atoms whose images lie 10.1 Å apart. There, at one mean-value k-point, away from Γ, VASP relaxed seven defect structures with PBEsol, and then, with r²SCAN, the best at each charge that the defect held. A relaxation stops, often at its first step in the second functional, once it is predicted to gain under 4 meV more in the first or 8 meV in the second, and that gain is counted. One that runs out of steps may have up to 50 meV left. The size correction (after Kumagai and Oba) uses a static permittivity of 9.2 to 10.3 by axis.", "Only the nearest neighbours are listed, so longer bonds may be left out.", "The remaining notes are on the crystal's structure and ground state.", "r²SCAN puts Cu's and Ag's filled d levels too high, so such a compound's gap is typically 0.6 to 1.1 eV too narrow, and can close."], "values": {"host_band_gap_eV": 2.09, "stable_charges": [0, -1], "transition_levels": [{"charges": "0/-1", "above_valence_band_eV": 0.12, "below_conduction_band_eV": 1.97, "kind": "shallow acceptor"}], "formation_energy_with_fermi_level_at_valence_band_top_eV": {"0": 0.82, "-1": 0.94}, "formation_energy_with_fermi_level_in_mid_gap_eV": -0.11, "growth_for_these_energies": {"favours_the_defect": "most", "chemical_potentials_from_elements_at_0_K_eV": {"Li": -1.99, "Cd": -0.86}, "in_equilibrium_with": ["the phases into which the crystal would decompose, in its place", "solid CdSe from the Materials Project", "solid Cu₄Si from our own calculations", "solid SiS₂ from the Materials Project", "solid Cu₅Si₂S₇ (structure by analogy)", "solid Cd₄SiSe₆ from the Materials Project", "solid Li₂CdSiS₄ from Alexandria"]}}, "structure": {"cell": {"a": 7.823, "b": 7.805, "c": 6.473, "beta": 126.49}, "sites": [["Cu", "4b", 0, 0.2357, 0], ["Cd", "2a", 0.4908, 0, 0.4784], ["Si", "2a", 0.9813, 0, 0.4806], ["Se", "2a", 0.3443, 0, 0.7537], ["S", "2a", 0.8945, 0, 0.7394], ["S", "4b", 0.3595, 0.2823, 0.2265]], "relaxed_in": "r²SCAN", "starting_structure": "a calculated one from the Open Quantum Materials Database"}, "ground_state": {"method": "r²SCAN", "program": "our DFT code", "energy_above_hull_meV_per_atom": 14, "magnetic_order": "none"}, "notes_on_the_results": {"notes": ["Aligned by the mean electrostatic potential, HSE06's valence-band top lies 0.71 eV below r²SCAN's, and its conduction-band bottom 0.13 eV above r²SCAN's, whose gap is 1.25 eV with the supercell's settings. Unless it is said below, a deep level stays put while those edges move, so its depth changes by that edge's shift.", "The level (0/−1) is shallow: no deeper state of its hole was found by a search that began in PBEsol, and a hydrogen-like model with a calculated band mass of 0.87 free-electron masses binds it by roughly 0.12 eV.", "At a charge of −1, it has 3 S at 2.48 Å and 1 Se at 2.57 Å, where Cd had 3 S at 2.56 Å and 1 Se at 2.63 Å.", "These energies put the crystal 14 meV per atom above its competing phases of other formulas, which is within the functional's error, so it is taken as level with them, which narrows the chemical potentials' range or fixes them.", "With the Fermi level less than 1.15 eV below the conduction-band bottom its energy is below zero, so it would form until it had pushed the Fermi level back."]}, "run_times": {"this_property": ["Our DFT code, r²SCAN single point (8 atoms, 60 k-points): 7 s on 4 vCPUs (AMD EPYC 9R45).", "Our DFT code, HSE06 single point with band energies (8 atoms, 100 k-points, bands at 3 k-points): 95 s on 16 vCPUs (AMD EPYC).", "Our DFT code, r²SCAN single point with band energies (8 atoms, 128 k-points, bands at 4 k-points): 14 s on 4 vCPUs (AMD EPYC).", "Our DFT code, r²SCAN DFPT Γ-point phonons, permittivity and Born charges with their ground state (8 atoms, 128 k-points, further k-points of its own for the field's response): 3.9 min on 16 vCPUs (Intel Xeon).", "pydefect, finite-size charge corrections, 6 runs: 2 to 3 s each on 4 vCPUs, summing to 14 s.", "Its runs, timed or not, include those on the perfect crystal, and any on an element, but not those behind its hull of competing phases."]}}